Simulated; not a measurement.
{"formula": "Na2HPO3·5H2O", "space_group": "Pmn2_1", "property": "orbital make-up of the electronic states", "method": {"name": "r²SCAN+rVV10, with Löwdin's projections of the states", "program": "our DFT code", "known_error": "In our tests on 61 crystals, our DFT code and VASP agreed within 0.05 eV on a centre and 1 point on a share nine times in ten, but another choice of orbitals often changes a share by 10 to 60% of itself, and typically moves a centre by 0.1 eV, or by 0.3 for an early metal's d and 0.7 for a metal's p."}, "notes": ["Our DFT code projects the states on free atoms' orbitals, made orthogonal by Löwdin's method, and our own script averages over energy, so counts and shares are approximate.", "A shell's centre is the mean energy of the middle 80% of its filled states, over all its element's atoms, and its marks are the means around their 10% and 90% points. Its count includes its share of the bonds, so a formally empty shell has one too.", "What a shell has below the lowest energy that is counted, as in the 2s bands of N, O and F, is left out, so its count can be short.", "Energies are from the valence-band top, and states are counted down to −12 eV. A shell may have gaps between its marks, so its centre is a mean and needn't be a level. Weight in a distant band can pull a mark far out, and the centre too.", "The shares of the highest filled and the lowest empty state are means over any states that are degenerate with them. Those within 0.3 eV can differ, since a flatter band nearby can outweigh that state.", "The remaining notes are on the crystal's structure and ground state.", "The gap in r²SCAN+rVV10 is typically 20 to 30% too narrow, by our tests."], "caution": "Some of these results are doubtful; see the notes after them.", "values": {"filled_shells": {"H 1s": {"electrons_per_atom": 0.4, "centre_eV": -5.77, "lower_mark_eV": -7.4, "upper_mark_eV": -1.5}, "P 3p": {"electrons_per_atom": 1.5, "centre_eV": -4.63, "lower_mark_eV": -7.2, "upper_mark_eV": -2.6}, "O 2p": {"electrons_per_atom": 5.1, "centre_eV": -2.65, "lower_mark_eV": -6.7, "upper_mark_eV": -0.6}}, "shares_within_0.3_eV_of_the_valence_band_top_percent": {"O 2p": 98, "H 1s": 1, "the rest": 1}, "shares_within_0.3_eV_of_the_conduction_band_bottom_percent": {"H 1s": 24, "O 2p": 5, "P 3p": 4, "the rest": 67}, "shares_of_the_highest_filled_state_percent": {"O 2p": 99, "the rest": 1}, "shares_of_the_lowest_empty_state_percent": {"H 1s": 22, "P 3p": 4, "O 2p": 4, "the rest": 70}}, "structure": {"cell": {"a": 7.061, "b": 6.401, "c": 8.981}, "sites": [["Na", "2a", 0, 0.0076, 0], ["Na", "2a", 0, 0.963, 0.424], ["H", "2a", 0, 0.3972, 0.4972], ["H", "4b", 0.1113, 0.6841, 0.1935], ["H", "4b", 0.1673, 0.9453, 0.7569], ["H", "4b", 0.2169, 0.3454, 0.8977], ["H", "4b", 0.208, 0.7137, 0.7969], ["H", "4b", 0.2517, 0.3651, 0.0683], ["P", "2a", 0, 0.3527, 0.6512], ["O", "2a", 0, 0.1162, 0.6669], ["O", "2a", 0, 0.776, 0.192], ["O", "4b", 0.1796, 0.4557, 0.7141], ["O", "4b", 0.2304, 0.8565, 0.8307], ["O", "4b", 0.2371, 0.2631, 0.9882]], "relaxed_in": "r²SCAN+rVV10", "starting_structure": "a measured one from the Crystallography Open Database"}, "ground_state": {"method": "r²SCAN+rVV10", "program": "our DFT code", "energy_above_hull_meV_per_atom": 10, "magnetic_order": "none"}, "notes_on_the_results": {"notes": ["The rest of the states lies in shells that aren't named, such as most elements' outer s, or in no orbital, as between the atoms. At the conduction-band bottom it is so large that the named shells are a poor description. Most metals' empty p shells aren't projected on, so their neighbours' counts and shares take in part of that weight.", "The remaining notes are on the crystal's structure and ground state.", "Its volume ends 5% smaller than in the measured structure from which it began. The calculation leaves out thermal and zero-point expansion."]}, "run_times": {"this_property": ["Our DFT code, r²SCAN+rVV10 single point with density of states (44 atoms, 48 k-points, 504-point k-mesh for the density of states): 95 s on 16 vCPUs (AMD EPYC)."]}}